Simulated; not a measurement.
{"formula": "Sc3Ir2Ga3", "space_group": "P-62m", "property": "electric field gradients and quadrupole couplings", "method": {"name": "r²SCAN", "program": "dft", "known_error": "These runs use's own PAW data, which differ from the ground state's."}, "notes": ["The gradients are for atoms at rest. Vzz is the tensor's principal value of largest size. A coupling is the size of eQVzz/h, for the isotope's tabulated quadrupole moment Q (Stone, IAEA, INDC(NDS)-0833, 2021).", "Spin–orbit coupling is left out, which can move the gradients at and beside Ir. In our tests it moved some heavy elements' by next to nothing, and Bi's in Bi₂Se₃ by over half."], "caution": "Some of these results are doubtful; see the notes after them.", "values": {"sites": {"Sc": {"Vzz_1e21_V_per_m2": 4.74, "asymmetry": 0.06, "isotope": "45Sc", "quadrupole_coupling_size_MHz": 25.2, "highest_NQR_line_MHz": 5.4}, "Ir": {"Vzz_1e21_V_per_m2": 25.0, "asymmetry": 0.0, "Vzz_axis": "along c", "isotope": "191Ir", "quadrupole_coupling_size_MHz": 494, "highest_NQR_line_MHz": 247}, "Ga": {"Vzz_1e21_V_per_m2": -6.45, "asymmetry": 0.76, "isotope": "69Ga", "quadrupole_coupling_size_MHz": 26.7, "highest_NQR_line_MHz": 14.5}}}, "structure": {"cell": {"a": 7.003, "c": 3.358}, "sites": [["Sc", "3f", 0.4098, 0, 0], ["Ir", "2d", "1/3", "2/3", 0.5], ["Ga", "3g", 0.7649, 0, 0.5]], "relaxed_in": "r²SCAN", "starting_structure": "a calculated one from the Alexandria database"}, "ground_state": {"method": "r²SCAN", "program": "dft", "energy_above_hull_meV_per_atom": 156, "magnetic_order": "none"}, "notes_on_the_results": {"notes": ["At Ir, a coarser mesh of k-points changes the gradient by 6%.", "By Löwdin's projections in the DFT code, Ir's d orbitals hold 8.17 electrons, and dxy + dx²−y² − (dxz + dyz)/2 − dz² is +0.03, with z along the axis of Vzz. These counts move charge from anions to cations, so they compare only between sites with like neighbours, and to about 0.03 electron. A positive imbalance makes Vzz more positive, but uneven p orbitals, which aren't counted, often outweigh it.", "The gradient at Ir is less sure than the known error says.", "At Sc and Ga, a coarser mesh of k-points may change the gradient by up to a quarter, or by 0.04 × 10²¹ V/m² where it is small."]}, "run_times": {"this_property": ["r²SCAN single point with electric field gradients (8 atoms, 3,456 k-points): 2.0 min on 4 vCPUs (Intel Xeon).", "r²SCAN single point with electric field gradients on a coarser k-mesh as a check (8 atoms, 1,539 k-points): 21 s on 4 vCPUs (Intel Xeon).", "r²SCAN single point (8 atoms, 735 k-points): 38 s on 4 vCPUs (Intel Xeon).", "Together these used 12 vCPU-minutes."]}}